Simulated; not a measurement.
{"series": "Binding of L, with a charge of −4, to give Y(III) with 1 × L, at a net charge of −1", "what_changes": "the ligand L", "about": "These values are gathered from the members' own records, and the series may have further members that aren't given here. A pair of members is compared in the methods that have both. The methods disagree on it if two put it in opposite orders, each by more than any stated margin, and it's otherwise too close to tell if one is within that margin. Signs are counted likewise. A percentage is null where the mean size is within the margin. Agreement between methods doesn't show that they're right.", "quantities": [{"quantity": "log₁₀ K of binding, with 12 outer waters", "methods_and_checks": ["Single points in def2-TZVPD and SMD water, with any CCSD(T) in a local approximation (DLPNO) and near its basis limit, on B3LYP-D4's structures and vibrations of the lowest forms that a learned potential proposed, at 25 °C. Any CCSD(T) has ωB97M-V's outer waters. All methods share their arrangements, which scatter by about 6 kJ/mol a solute, so small differences between members may be chance. Against 553 binding constants that were measured, or follow from measured constants, ωB97M-V's values with 12 outer waters were 2.5 powers of ten off on average (50% of their mean size), with a mean error of +1.8. The other methods' average misses were: PBE0-D3(BJ) 3.3, r²SCAN-D4 2.9, CCSD(T) 2.5 (on 131). Between like-charged cases that differ only in the ion or the ligand, the 2741 changes were off by 67% of their measured mean size, and 92% of the 1754 of a power of ten or more had the right sign. Within one oxidation state, the 2708 changes were off by 67% of their measured mean size, and 92% of the 1736 of a power of ten or more had the right sign. The check of ωB97M-V, whose marks were 2 powers of ten, 50% and 85%, was missed."], "members": [{"member": "1-hydroxyethane-1,1-diphosphonate, as C₂H₄O₇P₂⁴⁻", "note": "[Y(H₂O)₈]³⁺ + C₂H₄O₇P₂⁴⁻ ⇌ [Y(C₂H₄O₇P₂)(H₂O)₄]⁻ + 4 H₂O.", "ωB97M-V": 14.8, "PBE0-D3(BJ)": 19.9, "r²SCAN-D4": 15.7}, {"member": "ethylenediaminetetraacetate, as C₁₀H₁₂N₂O₈⁴⁻", "note": "[Y(H₂O)₈]³⁺ + C₁₀H₁₂N₂O₈⁴⁻ ⇌ [Y(C₁₀H₁₂N₂O₈)(H₂O)₂]⁻ + 6 H₂O.", "ωB97M-V": 35.0, "PBE0-D3(BJ)": 38.7, "r²SCAN-D4": 37.0}], "agreement": {"margin": 0.5, "all methods": {"on_each_member's_sign": {"agree": 2, "disagree": 0}, "on_each_pair's_order": {"agree": 1, "disagree": 0}}, "PBE0-D3(BJ) against ωB97M-V": {"on_each_member's_sign": {"agree": 2, "disagree": 0}, "on_each_pair's_order": {"agree": 1, "disagree": 0}, "mean_difference": 4.4, "mean_absolute_difference_as_percent_of_the_mean_size": 17.7, "mean_absolute_difference_in_changes_between_members_as_percent_of_their_mean_size": 6.9}, "r²SCAN-D4 against ωB97M-V": {"on_each_member's_sign": {"agree": 2, "disagree": 0}, "on_each_pair's_order": {"agree": 1, "disagree": 0}, "mean_difference": 1.45, "mean_absolute_difference_as_percent_of_the_mean_size": 5.8, "mean_absolute_difference_in_changes_between_members_as_percent_of_their_mean_size": 5.4}}}, {"quantity": "log₁₀ K of binding, with no outer waters", "methods_and_checks": ["Single points in def2-TZVPD and SMD water, with any CCSD(T) in a local approximation (DLPNO) and near its basis limit, on B3LYP-D4's structures and vibrations of the lowest forms that a learned potential proposed, at 25 °C. Each species' form was chosen by ωB97M-V, allowing for outer waters, and so needn't be its lowest without them, or in another method. Against 553 binding constants that were measured, or follow from measured constants, ωB97M-V's values with no outer waters were 9.3 powers of ten off on average (185% of their mean size), with a mean error of +9.3. The other methods' average misses were: PBE0-D3(BJ) 10.0, r²SCAN-D4 10.1, LC-ωPBE-D3(BJ) 10.4, CCSD(T) 9.1 (on 188). Between like-charged cases that differ only in the ion or the ligand, the 2741 changes were off by 121% of their measured mean size, and 93% of the 1754 of a power of ten or more had the right sign. Within one oxidation state, the 2708 changes were off by 120% of their measured mean size, and 93% of the 1736 of a power of ten or more had the right sign. The check of ωB97M-V, whose marks were 2 powers of ten, 50% and 85%, was missed."], "members": [{"member": "1-hydroxyethane-1,1-diphosphonate, as C₂H₄O₇P₂⁴⁻", "note": "[Y(H₂O)₈]³⁺ + C₂H₄O₇P₂⁴⁻ ⇌ [Y(C₂H₄O₇P₂)(H₂O)₄]⁻ + 4 H₂O.", "ωB97M-V": 34.3, "PBE0-D3(BJ)": 37.2, "r²SCAN-D4": 34.9, "LC-ωPBE-D3(BJ)": 37.0}, {"member": "ethylenediaminetetraacetate, as C₁₀H₁₂N₂O₈⁴⁻", "note": "[Y(H₂O)₈]³⁺ + C₁₀H₁₂N₂O₈⁴⁻ ⇌ [Y(C₁₀H₁₂N₂O₈)(H₂O)₂]⁻ + 6 H₂O.", "ωB97M-V": 49.2, "PBE0-D3(BJ)": 49.9, "r²SCAN-D4": 47.7, "LC-ωPBE-D3(BJ)": 52.4}], "agreement": {"margin": 0.5, "all methods": {"on_each_member's_sign": {"agree": 2, "disagree": 0}, "on_each_pair's_order": {"agree": 1, "disagree": 0}}, "PBE0-D3(BJ) against ωB97M-V": {"on_each_member's_sign": {"agree": 2, "disagree": 0}, "on_each_pair's_order": {"agree": 1, "disagree": 0}, "mean_difference": 1.8, "mean_absolute_difference_as_percent_of_the_mean_size": 4.3, "mean_absolute_difference_in_changes_between_members_as_percent_of_their_mean_size": 14.8}, "r²SCAN-D4 against ωB97M-V": {"on_each_member's_sign": {"agree": 2, "disagree": 0}, "on_each_pair's_order": {"agree": 1, "disagree": 0}, "mean_difference": -0.45, "mean_absolute_difference_as_percent_of_the_mean_size": 2.5, "mean_absolute_difference_in_changes_between_members_as_percent_of_their_mean_size": 14.1}, "LC-ωPBE-D3(BJ) against ωB97M-V": {"on_each_member's_sign": {"agree": 2, "disagree": 0}, "on_each_pair's_order": {"agree": 1, "disagree": 0}, "mean_difference": 2.95, "mean_absolute_difference_as_percent_of_the_mean_size": 7.1, "mean_absolute_difference_in_changes_between_members_as_percent_of_their_mean_size": 3.4}}}, {"quantity": "the product's shortest bond from the centre to that ligand, in Å", "methods_and_checks": ["B3LYP-D4 in C-PCM water, with no outer waters. Each species' form was chosen by ωB97M-V, allowing for outer waters, and so needn't be its lowest without them, or in another method."], "members": [{"member": "1-hydroxyethane-1,1-diphosphonate, as C₂H₄O₇P₂⁴⁻", "note": "In [Y(C₂H₄O₇P₂)(H₂O)₄]⁻.", "B3LYP-D4": 2.226}, {"member": "ethylenediaminetetraacetate, as C₁₀H₁₂N₂O₈⁴⁻", "note": "In [Y(C₁₀H₁₂N₂O₈)(H₂O)₂]⁻.", "B3LYP-D4": 2.293}]}]}